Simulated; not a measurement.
{"formula": "Rb2CdGeTe4", "space_group": "I-42m", "property": "effective masses", "method": {"name": "r²SCAN+rVV10 without spin–orbit coupling or phonons, as the bare bands' conductivity masses, averaged over each edge's carriers at 300 K", "program": "The DFT code and BoltzTraP2 26.3.1", "known_error": "In our tests against HSE06 with spin–orbit coupling, r²SCAN's mean masses were 8% off for the electrons of 12 semiconductors and 13% off for the holes of nine, which were mostly too light."}, "notes": ["A carrier's mass is the harmonic mean over directions.", "The distance to the next band is the least at one k-point, among the states within 0.1 eV of the edge.", "Spin–orbit coupling on its heavy atoms can change the masses markedly.", "Coordinates of k are in the reciprocal axes of the conventional cell.", "The remaining notes are on the crystal's structure and ground state.", "Without spin–orbit coupling, a narrow gap in r²SCAN+rVV10 of a compound of Sb, Te, Hg or Tl can be too wide as well as too narrow.", "With spin–orbit coupling a gap in r²SCAN+rVV10 is usually too narrow, so it needn't be nearer the real one than the gap without."], "structure": {"cell": {"a": 8.752, "c": 7.271}, "sites": [["Rb", "4c", 0, 0.5, 0], ["Cd", "2a", 0, 0, 0], ["Ge", "2b", 0, 0, 0.5], ["Te", "8i", 0.1655, 0.1655, 0.2755]], "relaxed_in": "r²SCAN+rVV10", "starting_structure": "a calculated one, made by putting other elements into a structure from the Materials Project or the Crystallography Open Database and relaxing it with the learned potential PET-OMat"}, "values": {"electron_mass_mₑ": 0.36, "electron_masses_by_direction_mₑ": {"in the ab plane": 0.35, "along c": 0.39}, "electron_density_of_states_mass_mₑ": 0.35, "effective_density_of_conduction_states_at_300_K_per_cm3": 5.2e+18, "conduction_bottom_at": "zone-boundary point k = (1, 0, 0)", "distance_to_the_next_conduction_band_eV": 2.44, "hole_mass_mₑ": 0.88, "hole_masses_by_direction_mₑ": {"in the ab plane": 0.84, "along c": 0.98}, "hole_density_of_states_mass_mₑ": 2.7, "effective_density_of_valence_states_at_300_K_per_cm3": 1.1e+20, "valence_top_at": "near k = (0.11, 0.11, 0)", "distance_to_the_next_valence_band_eV": 0.0}, "ground_state": {"method": "r²SCAN+rVV10", "program": "dft", "energy_above_hull_meV_per_atom": 0, "magnetic_order": "none"}, "run_times": {"this_property": ["r²SCAN+rVV10 single point with band energies, 2 runs (8 atoms, 5×5×5 k-mesh): 20 s (bands at 1 k-point) and 28 s (bands at 27 k-points) on 4 vCPUs (Intel Xeon).", "r²SCAN+rVV10 single point with band energies, 5 runs (8 atoms, 5×5×5 k-mesh): from 23 s (bands at 320 k-points) to 26 s (bands at 247 k-points) on 16 vCPUs (Intel Xeon), summing to 2.1 min.", "BoltzTraP2, band interpolation and Boltzmann transport (8 atoms, 4 bands, 638 irreducible k-points): 14 s on 4 vCPUs (AMD EPYC).", "Together these used 37 vCPU-minutes."]}}